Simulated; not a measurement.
{"subject": "A step of wet etching: the Si–H bond of Si(OH)–H on an edge of a ten-atom cage cut from silicon and capped with H, as on a (100) face, attacked in water by HF₂⁻, with 3 further water molecules", "context": "The cluster is a free molecule that stands for one site of silicon, with no lattice to hold it. The etchant is met in buffered and dilute HF. Clusters and etchants are crossed systematically, so this needn't be a workable etch, and one step's rate isn't a film's etch rate.", "cluster_smiles": "O[Si:1]1([H:2])[SiH]2[SiH2][SiH]3[SiH2][SiH]([SiH2]2)[SiH2][SiH]1[SiH2]3", "etchant_smiles": "[F-:3].F", "numbered_atoms": "1 is the centre, 2 leaves it, and 3 or an atom like it attacks. Protons on N, O, S and halogens are free to move, so the names are of the starting forms.", "total_charge": -1, "method": {"search": "A learned potential (OrbMol-v2), with a correction for the solvent that we fitted to DFT, searched at random for the complexes, intermediates and saddles, with protons passing directly or by way of the other molecules. It kept only paths on which the named etchant breaks the named bond, though a water may bind the centre too, and which leave the cluster's other bonds whole. So an attack by another of the molecules, on another bond or on a capping group may be faster. Most of that search ran on a quicker network that we taught to copy the potential, which then refined the lowest. All structures are closed shells, so no path by way of radicals, or of the solid's own electrons and holes, was searched.", "structures_and_vibrations": "B3LYP-D4 in PySCF, in a C-PCM continuum of water with SMD's radii (but at least 2 Å for metals), then converged the lowest candidates, followed each saddle downhill to both its ends by relaxations in short steps, and gave the vibrations, by differences of its forces. Its basis is def2-SVP on H to F, and def2-TZVP on heavier atoms without the main groups' f functions, with diffuse functions on N, chalcogens and halogens. Every structure, vibration and energy here is from DFT or beyond. ", "energies": "Final energies are single points by PySCF, in the def2-TZVPD basis with density fitting, in SMD's continuum of water at 25 °C, with SMD18's radii for Br and I and at least 2 Å for each metal. Elements past Kr have def2's scalar-relativistic core potentials, and there is no other relativity, no spin–orbit coupling and no counterpoise correction. The second continuum is C-PCM, with 1.2 times the van der Waals radii (1.32 Å for H, and at least 2.4 Å for metals) and no surface tensions. The values in a vacuum are on the same structures. There most ions with two or more negative charges don't bind their last electrons, which only the basis holds in. CCSD(T) is a composite estimate of its basis limit in a vacuum, with ωB97M-V's solvation energy added: Hartree–Fock in quadruple zeta, MP2's correlation extrapolated from triple and quadruple zeta (both by PySCF), and Psi4's DLPNO-CCSD(T) less its local MP2 in triple zeta, with its normal cut-offs, but for a tight one on pairs and looser ones on triples. The bases are jun-cc-pV(n+d)Z for H, B to F and Al to Cl, cc-pwCVnZ for the d block, and aug-cc-pwCVnZ less its highest diffuse shell for the heavier p block, with core potentials from Cu on. The d block's outer cores and the heavier p block's d shells are correlated, and other cores are frozen. On 14 small reactions of ours, the local approximation was 0.014 eV (0.6% of their mean size) from canonical CCSD(T) on average, and at most 0.04 eV (3%), and bound every complex a little too weakly.", "charges_and_bond_orders": "Charges, Wiberg's bond orders (both in intrinsic atomic orbitals) and frontier levels are ωB97M-V's in SMD. Atoms are numbered by their lines in that point's own structure, and angles are in degrees.", "free_energies": "A free energy adds to each method's energy the zero-point and thermal terms of a rigid rotor and harmonic oscillator, with Grimme's free-rotor entropy for soft modes, at 1 mol/L. Each state is the lowest arrangement that was found for it, with no symmetry number or entropy of conformers, so values are for one bond. Changes of conformer and of hydrogen bonds, the moves of protons away from an intermediate's centre or within the reactants' and products' complexes, and a metal's uptake of water are all taken to be fast.", "barriers_and_rates": "The barrier is the largest rise in free energy along the path, from the separate reactants, their complex, or any intermediate that is reached before that rise's top. B3LYP-D4, with estimated thermal terms, judges which minima off the path are so reached. But where such a minimum seemed deep enough to raise the barrier, and its way in lay within about 30 kJ/mol of that top, ωB97M-V at 25 °C settles it for all methods. Every method's barrier is along the path that is lowest by ωB97M-V, which needn't be its own lowest. Rates are Eyring's, with no tunnelling or recrossing. The continuum is that of pure water at 25 °C at every temperature, which is a rough stand-in for a hot or concentrated bath, and its own entropy is counted in the energy. Bringing molecules together costs a gas's entropy here, so a barrier from the separate reactants probably grows too fast with temperature, by roughly 15 kJ/mol in 100 K, and these rates give no reliable activation energy."}, "known_errors": "These calculations missed their check against measurements, in every method. On 31 measured rates of molecules in water, ωB97M-V's barriers are 13 kJ/mol (17%) off on average, which is over a hundredfold in rate. It orders 49 of 53 clearly different pairs of molecules' rates rightly, but its differences are about as far off as the measured ones are large. Against 19 etch rates of Si, Ge and their compounds, each taken as one site's barrier, it's 27 kJ/mol (30%) off, and orders only 16 of 21 clear pairs rightly, so it doesn't predict selectivities. Its 22 activation energies are 30 kJ/mol (51%) too low on average. No molecule tested an oxidation, fluoride's attack on Si, or any bond of Si or Ge but Si–O, and nothing tested HfO₂, ZrO₂, a low-k film or any III–V compound but AlN. For Si–Si and Si–H bonds, ωB97M-V's barriers are 4 kJ/mol (5%) off on average against five etch rates of silicon, in baths with no oxidant. In our own tests, three new searches in place of the one, with an earlier and less thorough way of following them up, moved 102 barriers by 4 kJ/mol (6%) on average, 13 of them by over 10, and by at most 26. Converging and vibrating the structures again in a triple-zeta basis on every atom moved 21 smaller cases' barriers by 1.2 kJ/mol (1.4%) on average, and by at most 4. The forces leave out the grid's response. Adding it, on a finer grid, moved 34 structures' free energies by 0.3 kJ/mol on average (0.4% of a typical barrier), and by at most 3.", "separate_reactants": {"about": "The zero of every level is the cluster alone at 1 mol/L, and the etchant together with its waters at 1 mol/L, each in the continuum. The etchant's waters are arranged as in a further search, for forms with fewer hydrogen bonds, whose softer vibrations lower the free energy. ", "cluster": {"centre": "Si2", "centre's_charge": 0.74, "centre's_neighbours": [{"atoms": "Si2–H13", "group": "H, which leaves", "length_ang": 1.492, "bond_order": 0.9, "charge": -0.15}, {"atoms": "Si2–O1", "group": "OH", "length_ang": 1.675, "bond_order": 0.75, "charge": -0.9, "hydrogen_bonds_accepted": 0, "angle_from_the_leaving_atom": 110}, {"atoms": "Si2–Si3", "group": "SiH(Si)(Si)", "length_ang": 2.344, "bond_order": 0.97, "charge": 0.01, "angle_from_the_leaving_atom": 110}, {"atoms": "Si2–Si10", "group": "SiH(Si)(Si)", "length_ang": 2.351, "bond_order": 0.94, "charge": -0.02, "angle_from_the_leaving_atom": 109}], "highest_filled_eV": -9.195, "lowest_empty_eV": 0.374}, "etchant_with_its_waters": {"molecules": "HF₂⁻ + 3 H₂O", "highest_filled_eV": -11.33, "imaginary_modes_counted_as_real_per_cm": ["52i"]}}, "mechanism": "associative: the centre takes a new group, and the bond breaks afterwards", "lowest_path_found": [{"point": "the reactants' complex", "molecules": "Si₁₀H₁₆O + HF₂⁻ + 3 H₂O", "free_energy_at_25_C_kJ_per_mol": {"ωB97M-V": 28.7, "PBE0-D3(BJ)": 22.7, "r²SCAN-D4": 19.1, "LC-ωPBE-D3(BJ)": 31.4, "ωB97M-V in C-PCM": 29.0}, "energy_without_thermal_terms_by_ωB97M-V_kJ_per_mol": -43.3, "centre": "Si2", "centre's_charge": 0.73, "centre's_neighbours": [{"atoms": "Si2–H3", "group": "H, which leaves", "length_ang": 1.487, "bond_order": 0.93, "charge": -0.13}, {"atoms": "Si2–O1", "group": "OH", "length_ang": 1.667, "bond_order": 0.75, "charge": -0.87, "hydrogen_bonds_accepted": 2, "angle_from_the_leaving_atom": 105}, {"atoms": "Si2–Si4", "group": "SiH(Si)(Si)", "length_ang": 2.352, "bond_order": 0.94, "charge": -0.01, "angle_from_the_leaving_atom": 109}, {"atoms": "Si2–Si11", "group": "SiH(Si)(Si)", "length_ang": 2.352, "bond_order": 0.95, "charge": -0.01, "angle_from_the_leaving_atom": 110}], "imaginary_modes_counted_as_real_per_cm": ["9i"]}, {"point": "saddle 1", "what": "Between the two ends of its descents, Si2–F14 forms, H36 moves from F14 to O16 and H38 moves from O16 to F13.", "unstable_mode_per_cm": "133i", "that_mode_mostly_changes": ["Si2–F14", "F13–H38", "O16–H38", "F14–H36"], "free_energy_at_25_C_kJ_per_mol": {"ωB97M-V": 60.0, "PBE0-D3(BJ)": 64.7, "r²SCAN-D4": 51.1, "LC-ωPBE-D3(BJ)": 69.4, "ωB97M-V in C-PCM": 56.6}, "energy_without_thermal_terms_by_ωB97M-V_kJ_per_mol": -18.7, "centre": "Si2", "centre's_charge": 0.79, "centre's_neighbours": [{"atoms": "Si2–H3", "group": "H, which leaves", "length_ang": 1.523, "bond_order": 0.82, "charge": -0.24}, {"atoms": "Si2–O1", "group": "OH", "length_ang": 1.685, "bond_order": 0.73, "charge": -0.88, "hydrogen_bonds_accepted": 1, "angle_from_the_leaving_atom": 95}, {"atoms": "Si2–Si4", "group": "SiH(Si)(Si)", "length_ang": 2.35, "bond_order": 0.93, "charge": 0.0, "angle_from_the_leaving_atom": 97}, {"atoms": "Si2–Si11", "group": "SiH(Si)(Si)", "length_ang": 2.345, "bond_order": 0.94, "charge": 0.02, "angle_from_the_leaving_atom": 99}, {"atoms": "Si2–F14", "group": "F", "length_ang": 2.188, "bond_order": 0.18, "charge": -0.67, "hydrogen_bonds_accepted": 1, "angle_from_the_leaving_atom": 177}], "other_changing_bonds": [{"atoms": "F13–H38", "length_ang": 1.164, "bond_order": 0.39}, {"atoms": "F14–H36", "length_ang": 1.455, "bond_order": 0.19}, {"atoms": "O16–H36", "length_ang": 1.029, "bond_order": 0.65}, {"atoms": "O16–H38", "length_ang": 1.185, "bond_order": 0.45}]}, {"point": "intermediate 1", "what": "an adduct", "molecules": "Si₁₀H₁₆OF⁻ + HF + 3 H₂O", "free_energy_at_25_C_kJ_per_mol": {"ωB97M-V": 44.7, "PBE0-D3(BJ)": 53.0, "r²SCAN-D4": 47.2, "LC-ωPBE-D3(BJ)": 52.0, "ωB97M-V in C-PCM": 41.3}, "energy_without_thermal_terms_by_ωB97M-V_kJ_per_mol": -31.7, "centre": "Si2", "centre's_charge": 0.77, "centre's_neighbours": [{"atoms": "Si2–H3", "group": "H, which leaves", "length_ang": 1.483, "bond_order": 0.9, "charge": -0.15}, {"atoms": "Si2–O1", "group": "OH", "length_ang": 1.901, "bond_order": 0.44, "charge": -0.8, "hydrogen_bonds_accepted": 2, "angle_from_the_leaving_atom": 84}, {"atoms": "Si2–Si4", "group": "SiH(Si)(Si)", "length_ang": 2.362, "bond_order": 0.93, "charge": -0.0, "angle_from_the_leaving_atom": 126}, {"atoms": "Si2–Si11", "group": "SiH(Si)(Si)", "length_ang": 2.357, "bond_order": 0.94, "charge": 0.01, "angle_from_the_leaving_atom": 122}, {"atoms": "Si2–F13", "group": "F", "length_ang": 1.82, "bond_order": 0.38, "charge": -0.65, "hydrogen_bonds_accepted": 1, "angle_from_the_leaving_atom": 87}]}, {"point": "saddle 2", "what": "Between the two ends of its descents, Si2–H3 breaks, H33 moves from F14 to O15 and H35 moves from O15 to H3.", "unstable_mode_per_cm": "868i", "that_mode_mostly_changes": ["H3–H35", "O15–H35"], "free_energy_at_25_C_kJ_per_mol": {"ωB97M-V": 85.4, "PBE0-D3(BJ)": 80.9, "r²SCAN-D4": 65.6, "LC-ωPBE-D3(BJ)": 89.5, "ωB97M-V in C-PCM": 91.3}, "energy_without_thermal_terms_by_ωB97M-V_kJ_per_mol": 27.0, "centre": "Si2", "centre's_charge": 1.05, "centre's_neighbours": [{"atoms": "Si2–H3", "group": "H, which leaves", "length_ang": 1.828, "bond_order": 0.37, "charge": -0.3}, {"atoms": "Si2–O1", "group": "OH", "length_ang": 1.683, "bond_order": 0.72, "charge": -0.9, "hydrogen_bonds_accepted": 0, "angle_from_the_leaving_atom": 85}, {"atoms": "Si2–Si4", "group": "SiH(Si)(Si)", "length_ang": 2.353, "bond_order": 0.9, "charge": -0.02, "angle_from_the_leaving_atom": 84}, {"atoms": "Si2–Si11", "group": "SiH(Si)(Si)", "length_ang": 2.352, "bond_order": 0.9, "charge": -0.02, "angle_from_the_leaving_atom": 85}, {"atoms": "Si2–F13", "group": "F", "length_ang": 1.722, "bond_order": 0.47, "charge": -0.65, "hydrogen_bonds_accepted": 0, "angle_from_the_leaving_atom": 178}], "other_changing_bonds": [{"atoms": "H3–H35", "length_ang": 1.054, "bond_order": 0.34}, {"atoms": "F14–H33", "length_ang": 1.326, "bond_order": 0.26}, {"atoms": "O15–H33", "length_ang": 1.074, "bond_order": 0.57}, {"atoms": "O15–H35", "length_ang": 1.173, "bond_order": 0.47}]}, {"point": "the products' complex", "molecules": "Si₁₀H₁₅OF + F⁻ + H₂ + 3 H₂O", "free_energy_at_25_C_kJ_per_mol": {"ωB97M-V": -57.0, "PBE0-D3(BJ)": -49.6, "r²SCAN-D4": -64.0, "LC-ωPBE-D3(BJ)": -48.8, "ωB97M-V in C-PCM": -56.5}, "energy_without_thermal_terms_by_ωB97M-V_kJ_per_mol": -102.1, "centre": "Si2", "centre's_charge": 1.17, "centre's_neighbours": [{"atoms": "Si2–H3", "group": "H₂, which leaves", "length_ang": 5.061, "bond_order": 0, "charge": 0.01}, {"atoms": "Si2–O1", "group": "OH", "length_ang": 1.627, "bond_order": 0.84, "charge": -0.91, "hydrogen_bonds_accepted": 1}, {"atoms": "Si2–Si4", "group": "SiH(Si)(Si)", "length_ang": 2.355, "bond_order": 0.91, "charge": -0.05}, {"atoms": "Si2–Si11", "group": "SiH(Si)(Si)", "length_ang": 2.351, "bond_order": 0.93, "charge": -0.04}, {"atoms": "Si2–F13", "group": "F", "length_ang": 1.646, "bond_order": 0.59, "charge": -0.59, "hydrogen_bonds_accepted": 0}], "imaginary_modes_counted_as_real_per_cm": ["19i"]}], "barrier": {"at_25_C_kJ_per_mol": {"ωB97M-V": 85.4, "PBE0-D3(BJ)": 80.9, "r²SCAN-D4": 65.6, "LC-ωPBE-D3(BJ)": 89.5, "ωB97M-V in C-PCM": 91.3}, "range_over_the_methods_kJ_per_mol": 25.7, "that_range_as_percent_of_ωB97M-V's_barrier": 30, "by_ωB97M-V_it_runs": "from the separate reactants to saddle 2", "its_parts_by_ωB97M-V_kJ_per_mol": {"energy_in_a_vacuum": -12.8, "the_continuum": 39.8, "zero_point_energy": -2.9, "thermal_enthalpy": -3.3, "minus_T_times_entropy": 64.6}, "the_same_rise_by_the_structures'_B3LYP-D4_kJ_per_mol": 100.7}, "rates": [{"celsius": 25, "barrier_by_ωB97M-V_kJ_per_mol": 85.4, "log10_of_the_rate_per_second_with_1_mol_per_L_of_etchant": {"ωB97M-V": -2.2, "PBE0-D3(BJ)": -1.4, "r²SCAN-D4": 1.3, "LC-ωPBE-D3(BJ)": -2.9, "ωB97M-V in C-PCM": -3.2}, "log10_of_the_dilute_rate_constant_from_the_separate_reactants_by_ωB97M-V_L_per_mol_s": -2.2}, {"celsius": 80, "barrier_by_ωB97M-V_kJ_per_mol": 97.2, "log10_of_the_rate_per_second_with_1_mol_per_L_of_etchant": {"ωB97M-V": -1.5, "PBE0-D3(BJ)": -0.8, "r²SCAN-D4": 1.4, "LC-ωPBE-D3(BJ)": -2.1, "ωB97M-V in C-PCM": -2.4}}], "net_reaction": {"about": "That bond's reaction with the neutral reagent, between separate molecules in the continuum with no explicit water, each at 1 mol/L but for water, which is pure. Against eight measured equilibria, ωB97M-V's net reactions are 28 kJ/mol (109%) too favourable for the four in which HF replaces a borate's OH, and 6 (47%) off on average for the rest. Against the NBS tables (Wagman et al., J. Phys. Chem. Ref. Data 11, Suppl. 2, 1982), ωB97M-V in SMD hydrates a lone HF 14 kJ/mol (43%) too weakly, and a water 4 kJ/mol (16%) too strongly, which by itself makes the side with HF too high.", "smiles": "F + O[SiH]1[SiH]2[SiH2][SiH]3[SiH2][SiH]([SiH2]2)[SiH2][SiH]1[SiH2]3 >> O[Si]1(F)[SiH]2[SiH2][SiH]3[SiH2][SiH]([SiH2]2)[SiH2][SiH]1[SiH2]3 + [H][H]", "free_energy_at_25_C_kJ_per_mol": {"ωB97M-V": -106.8, "PBE0-D3(BJ)": -96.6, "r²SCAN-D4": -112.7, "LC-ωPBE-D3(BJ)": -101.0, "CCSD(T)": -103.1, "ωB97M-V in C-PCM": -111.4}, "energy_without_thermal_terms_by_ωB97M-V_kJ_per_mol": -104.2}, "other_saddles_or_held_points": {"about": "These are the structures' own B3LYP-D4 energies, with no thermal terms, above the reactants' complex. None is on the paths above.", "list": [{"between": ["intermediate 1", "an adduct"], "is_a_saddle": true, "energy_kJ_per_mol": 85.5, "changing_bonds_ang": ["Si–F 2.13", "F–H 1.24", "O–H 1.12"]}, {"between": ["the products' complex", "an adduct"], "is_a_saddle": true, "energy_kJ_per_mol": 107.8, "changing_bonds_ang": ["Si–H 1.67", "H–H 1.02", "O–H 1.20"]}]}, "starts_in_the_search": 9846, "series": ["Si–H on cages cut from silicon, in which what changes is the site", "Si(OH)–H on an edge of a ten-atom cage cut from silicon and capped with H, as on a (100) face with each etchant"], "structures_ang": {"the separate cluster": ["O -1.976 -3.058 0.695", "Si -0.884 -2.355 -0.363", "Si 1.015 -1.841 0.912", "Si 2.613 -0.806 -0.463", "Si 1.733 1.164 -1.385", "Si 1.101 2.618 0.346", "Si -0.516 1.591 1.704", "Si 0.389 -0.368 2.629", "Si -2.395 1.059 0.401", "Si -1.772 -0.402 -1.326", "Si -0.151 0.630 -2.676", "H -2.850 -3.300 0.350", "H -0.534 -3.320 -1.445", "H 1.585 -3.091 1.494", "H 3.022 -1.736 -1.552", "H 3.824 -0.490 0.345", "H 2.763 1.818 -2.243", "H 0.550 3.876 -0.231", "H 2.293 2.974 1.164", "H -0.912 2.523 2.800", "H 1.577 -0.027 3.460", "H -0.615 -1.022 3.514", "H -2.979 2.306 -0.166", "H -3.434 0.418 1.254", "H -2.968 -0.747 -2.151", "H -0.719 1.867 -3.280", "H 0.240 -0.282 -3.787"], "the reactants' complex": ["O -1.543 -0.059 1.427", "Si 0.106 0.187 1.410", "H 0.474 0.420 2.832", "Si 0.685 2.073 0.131", "Si 3.002 2.430 0.273", "Si 4.154 0.555 -0.541", "Si 3.550 0.183 -2.778", "Si 1.236 -0.181 -2.929", "Si 0.124 1.722 -2.121", "Si 0.696 -2.073 -1.649", "Si 1.255 -1.699 0.600", "Si 3.568 -1.320 0.743", "F -5.434 -0.835 0.208", "F -5.362 -0.326 2.436", "O -3.082 -1.703 3.148", "O -2.947 -0.583 -0.738", "O -3.531 1.736 2.385", "H -2.027 -0.275 0.573", "H -0.039 3.272 0.648", "H 3.392 2.684 1.689", "H 3.372 3.633 -0.523", "H 5.624 0.788 -0.446", "H 3.931 1.363 -3.604", "H 4.285 -1.001 -3.307", "H 0.861 -0.417 -4.354", "H -1.347 1.565 -2.273", "H 0.540 2.904 -2.928", "H 1.451 -3.248 -2.166", "H -0.756 -2.382 -1.775", "H 0.893 -2.898 1.413", "H 3.960 -1.099 2.163", "H 4.302 -2.518 0.248", "H -5.417 -0.591 1.286", "H -3.941 -1.267 2.969", "H -2.453 -1.186 2.604", "H -3.876 -0.716 -0.428", "H -2.691 -1.418 -1.158", "H -4.248 1.071 2.448", "H -2.765 1.208 2.081"], "saddle 1": ["O -0.684 2.787 -0.291", "Si -0.947 1.160 0.058", "H -2.294 1.386 0.731", "Si 0.099 0.053 1.848", "Si -1.545 -1.324 2.812", "Si -2.348 -2.849 1.216", "Si -0.550 -4.169 0.482", "Si 1.106 -2.809 -0.482", "Si 1.862 -1.336 1.182", "Si 0.143 -1.726 -2.329", "Si -1.609 -0.353 -1.606", "Si -3.249 -1.737 -0.647", "F 3.261 3.860 -1.766", "F 1.021 0.925 -0.868", "O 1.064 3.919 1.529", "O 2.762 2.444 0.040", "O 0.685 3.738 -2.482", "H -0.099 3.004 -1.059", "H 0.568 1.011 2.897", "H -0.997 -2.099 3.964", "H -2.680 -0.511 3.336", "H -3.387 -3.729 1.831", "H 0.019 -4.928 1.633", "H -1.034 -5.170 -0.512", "H 2.228 -3.685 -0.935", "H 2.317 -2.178 2.330", "H 3.053 -0.574 0.721", "H 1.164 -0.981 -3.113", "H -0.384 -2.797 -3.229", "H -2.218 0.355 -2.774", "H -4.437 -0.939 -0.228", "H -3.731 -2.761 -1.619", "H 0.615 3.128 -3.232", "H 0.322 3.591 0.965", "H 0.893 3.549 2.408", "H 2.070 1.781 -0.334", "H 2.243 2.997 0.687", "H 3.044 3.162 -0.859", "H 1.654 3.807 -2.302"], "intermediate 1": ["O 1.555 0.082 -1.850", "Si 0.001 0.870 -1.087", "H 0.331 2.010 -1.976", "Si 0.740 0.568 1.137", "Si -1.131 0.711 2.544", "Si -2.734 -0.882 1.901", "Si -1.784 -3.006 2.210", "Si 0.112 -3.225 0.844", "Si 1.671 -1.569 1.434", "Si -0.524 -2.966 -1.404", "Si -1.480 -0.848 -1.730", "Si -3.376 -0.722 -0.354", "F -1.393 1.865 -0.473", "F 1.652 -0.019 -4.258", "O 3.477 1.994 -1.383", "O -0.440 4.356 0.250", "O 2.345 4.132 -0.049", "H 1.876 -0.767 -1.510", "H 1.760 1.574 1.557", "H -0.752 0.408 3.956", "H -1.720 2.078 2.540", "H -3.940 -0.764 2.775", "H -1.397 -3.196 3.637", "H -2.774 -4.068 1.871", "H 0.718 -4.576 1.041", "H 2.104 -1.774 2.845", "H 2.881 -1.727 0.573", "H 0.678 -3.142 -2.270", "H -1.489 -4.045 -1.763", "H -1.892 -0.735 -3.162", "H -4.143 0.532 -0.591", "H -4.306 -1.857 -0.631", "H 1.608 0.015 -3.237", "H 2.827 1.276 -1.585", "H 3.816 2.275 -2.246", "H 0.527 4.233 0.125", "H -0.834 3.494 0.007", "H 2.721 3.356 -0.535", "H 2.710 4.059 0.846"], "saddle 2": ["O -0.428 1.526 -2.294", "Si -0.372 0.100 -1.401", "H -0.225 1.212 0.042", "Si 1.647 -0.793 -0.588", "Si 1.584 -3.129 -0.810", "Si -0.290 -3.976 0.326", "Si -0.115 -3.387 2.594", "Si -0.078 -1.050 2.827", "Si 1.818 -0.263 1.686", "Si -2.109 -0.233 1.979", "Si -2.267 -0.752 -0.299", "Si -2.291 -3.087 -0.530", "F -0.493 -0.912 -2.790", "F 0.791 4.644 -0.838", "O -0.848 3.331 0.323", "O 2.907 3.066 -0.494", "O 0.517 4.665 -3.472", "H -0.511 1.374 -3.248", "H 2.831 -0.259 -1.326", "H 1.517 -3.518 -2.248", "H 2.806 -3.766 -0.237", "H -0.315 -5.465 0.212", "H 1.128 -3.975 3.171", "H -1.269 -3.951 3.351", "H 0.035 -0.710 4.277", "H 1.979 1.207 1.876", "H 3.012 -0.914 2.300", "H -3.207 -0.887 2.751", "H -2.227 1.233 2.206", "H -3.530 -0.183 -0.863", "H -3.432 -3.700 0.211", "H -2.437 -3.474 -1.962", "H -0.140 3.938 -0.211", "H -1.710 3.434 -0.114", "H -0.534 2.214 0.156", "H 2.124 3.658 -0.614", "H 2.705 2.558 0.306", "H 0.806 5.540 -3.767", "H 0.623 4.682 -2.488"], "the products' complex": ["O -1.462 0.828 1.712", "Si -1.725 0.329 0.186", "H 2.207 0.890 3.323", "Si -0.445 1.486 -1.417", "Si 1.822 1.047 -0.999", "Si 2.215 -1.266 -1.040", "Si 1.676 -2.072 -3.178", "Si -0.587 -1.654 -3.641", "Si -0.994 0.656 -3.544", "Si -1.906 -2.771 -2.052", "Si -1.383 -1.995 0.099", "Si 0.889 -2.373 0.551", "F -3.302 0.617 -0.184", "F -1.066 3.107 2.470", "O -0.777 -0.569 3.962", "O -0.453 2.138 4.897", "O 0.968 4.294 1.332", "H -1.306 1.821 1.991", "H -0.719 2.950 -1.345", "H 2.657 1.702 -2.045", "H 2.219 1.611 0.320", "H 3.656 -1.528 -0.755", "H 2.531 -1.400 -4.196", "H 1.941 -3.536 -3.250", "H -0.921 -2.159 -5.005", "H -2.429 0.927 -3.840", "H -0.176 1.345 -4.580", "H -3.350 -2.539 -2.334", "H -1.652 -4.236 -2.136", "H -2.235 -2.667 1.123", "H 1.178 -3.833 0.497", "H 1.217 -1.890 1.921", "H 2.012 0.719 2.607", "H -1.033 -0.145 3.108", "H 0.073 -0.995 3.773", "H -0.507 1.179 4.705", "H 1.625 3.600 1.175", "H -0.665 2.556 4.028", "H 0.205 3.825 1.762"]}, "run_times": ["search by a learned potential (OrbMol-v2) plus a model of solvation (39 atoms): 1,176 s on 32 vCPUs (AMD EPYC).", "convergence of saddles, with the descents to their ends, by B3LYP-D4 in C-PCM water, in PySCF, 4 runs (39 atoms): 1,477 to 3,491 s each on 32 vCPUs (AMD EPYC, Intel Xeon).", "relaxation of the lowest candidates by B3LYP-D4 in C-PCM water, in PySCF, 3 runs (39 atoms): 1,146 to 2,473 s each on 32 vCPUs (AMD EPYC, Intel Xeon).", "vibrations by B3LYP-D4 in C-PCM water, in PySCF, 12 runs (27 to 39 atoms): 805 to 2,775 s each on 32 vCPUs (AMD EPYC, Intel Xeon).", "search by a learned potential (OrbMol-v2) plus a model of solvation, 3 runs (12 to 27 atoms): 46 to 333 s each on 16 vCPUs (AMD EPYC, Intel Xeon).", "relaxation of the lowest candidates by B3LYP-D4 in C-PCM water, in PySCF, 2 runs (27 atoms): 231 to 264 s each on 16 vCPUs (AMD EPYC).", "relaxation of the lowest candidates by B3LYP-D4 in C-PCM water, in PySCF, 3 runs (2 to 12 atoms): 12 to 105 s each on 4 vCPUs (AMD EPYC).", "vibrations by B3LYP-D4 in C-PCM water, in PySCF, 3 runs (2 to 12 atoms): 4 to 189 s each on 4 vCPUs (AMD EPYC).", "search by a learned potential (OrbMol-v2) plus a model of solvation, 2 runs (2 atoms): 11 to 13 s each on 4 vCPUs (AMD EPYC).", "def2-TZVPD single points in PySCF, in four functionals in SMD water, and in ωB97M-V also in C-PCM and a vacuum, 5 runs (39 atoms): 803 to 1,072 s each on 16 vCPUs (AMD EPYC, Intel Xeon).", "def2-TZVPD single points in PySCF, in four functionals in SMD water, and in ωB97M-V also in C-PCM and a vacuum, 2 runs (27 atoms): 542 to 688 s each on 8 vCPUs (AMD EPYC).", "def2-TZVPD single points in PySCF, in four functionals in SMD water, and in ωB97M-V also in C-PCM and a vacuum, 3 runs (2 to 12 atoms): 5 to 116 s each on 4 vCPUs (AMD EPYC, Intel Xeon)."]}